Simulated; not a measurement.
{"formula": "Lu2Ru2O7", "space_group": "Fd-3m", "property": "Raman spectrum", "method": {"name": "harmonic modes at Γ, from force constants by displacements in r²SCAN", "program": "The DFT code, with our own scripts for the modes and their symmetries", "known_error": "In our tests on 11 magnets with a gap, ten of them with a U, half of 62 measured Raman lines were met within 1.2%, and nine in ten within 3.8%."}, "notes": ["The magnetic order has less symmetry than the atoms, and the modes are averaged over its domains, so any splitting that it causes is left out.", "Scattering by magnons is left out.", "The remaining notes are on the crystal's structure and ground state.", "r²SCAN can choose the wrong magnetic order, or give one to a crystal that really has none."], "caution": "The crystal's structure or ground state is in some doubt; see the notes after the results.", "structure": {"origin_choice": 2, "cell": {"a": 10.051}, "sites": [["Lu", "16c", 0, 0, 0], ["Ru", "16d", 0.5, 0.5, 0.5], ["O", "8a", 0.125, 0.125, 0.125], ["O", "48f", 0.4111, 0.125, 0.125]], "relaxed_in": "r²SCAN", "starting_structure": "a calculated one from the Materials Project"}, "values": {"lines_allowed_by_symmetry": 6, "strongest_line_cm-1": null, "strongest_line_percent_of_area": null, "strongest_line_efficiency_1e-9_per_cm_per_sr": null, "total_efficiency_1e-9_per_cm_per_sr": null, "lines": [{"frequency_cm-1": 335, "symmetry": "T2g", "kinetic_energy_and_motion": "O 100%"}, {"frequency_cm-1": 378, "symmetry": "Eg", "kinetic_energy_and_motion": "O 100%"}, {"frequency_cm-1": 419, "symmetry": "T2g", "kinetic_energy_and_motion": "O 100%"}, {"frequency_cm-1": 514, "symmetry": "A1g", "kinetic_energy_and_motion": "O 100%"}, {"frequency_cm-1": 566, "symmetry": "T2g", "kinetic_energy_and_motion": "O 100%"}, {"frequency_cm-1": 720, "symmetry": "T2g", "kinetic_energy_and_motion": "O 100%; stretches Ru–O"}], "optical_modes_by_where_symmetry_allows_them": {"Raman": "A1g + Eg + 4T2g", "infrared": "7T1u", "neither Raman nor infrared": "3A2u + 3Eu + 2T1g + 4T2u"}}, "ground_state": {"method": "r²SCAN", "program": "dft", "energy_above_hull_meV_per_atom": 0, "magnetic_order": "antiferromagnetic", "kind_of_order_is_decided_in_this_method": false}, "notes_on_the_results": {"notes": ["The lines' areas aren't calculated. The DFT code gives a magnet's only in a GGA, and in PBEsol without a U this one has no gap, or almost none.", "A separate calculation of its harmonic spectrum, by frozen waves, found no imaginary mode at its own wavevectors.", "The remaining notes are on the crystal's structure and ground state.", "The magnetic order is undecided, since the states that were compared may fill their orbitals differently.", "In its magnetic order, a distortion shifts atoms by up to 0.02 Å, which is averaged out in the structure that is given.", "Without a U, the gap in r²SCAN of a compound with moments on an open d shell can be several times too narrow.", "The ground state leaves out spin–orbit coupling, which is strong on Ru, and can change or remove the moments, and with them the order and any gap."]}, "run_times": {"this_property": ["r²SCAN finite-difference Γ-point phonons with their ground state (44 atoms, 72 k-points, spin-polarised): 3.3 h on 16 vCPUs (Intel Xeon).", "PBEsol single point (44 atoms, 36 k-points, spin-polarised): 46 s on 4 vCPUs (AMD EPYC).", "Together these used 53 vCPU-hours."]}}